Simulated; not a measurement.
{"formula": "BaSr8Au4", "space_group": "C2/m", "property": "electric field gradients and quadrupole couplings", "method": {"name": "r²SCAN", "program": "dft", "known_error": "These runs use the DFT code's usual PAW data, as the ground state did."}, "notes": ["The gradients are for atoms at rest. Vzz is the tensor's principal value of largest size. A coupling is the size of eQVzz/h, for the isotope's tabulated quadrupole moment Q (Stone, IAEA, INDC(NDS)-0833, 2021). A site's number counts its element's sites in the structure's order.", "Spin–orbit coupling is left out, which can move the gradients at and beside Au. In our tests it moved some heavy elements' by next to nothing, and Bi's in Bi₂Se₃ by over half.", "The gradients are those of the magnetic state, whose order, uneven filling of the orbitals or slight distortion can give a site a gradient or an asymmetry that the structure's symmetry forbids. Where it makes a site's atoms differ, the largest is given. An NQR line leaves out the hyperfine field of that order, which would split it.", "The remaining notes are on the crystal's structure and ground state.", "r²SCAN can give a metal moments that are too large, or that the real one lacks, and can choose the wrong order."], "caution": "Some of these results are doubtful; see the notes after them.", "values": {"sites": {"Ba": {"Vzz_1e21_V_per_m2": 1.11, "asymmetry": 0.27, "isotope": "137Ba", "quadrupole_coupling_size_MHz": 6.33, "highest_NQR_line_MHz": 3.21}, "Sr1": {"Vzz_1e21_V_per_m2": 4.57, "asymmetry": 0.87, "isotope": "87Sr", "quadrupole_coupling_size_MHz": 33.7, "highest_NQR_line_MHz": 5.26}, "Sr2": {"Vzz_1e21_V_per_m2": 0.86, "asymmetry": 0.38, "isotope": "87Sr", "quadrupole_coupling_size_MHz": 6.35, "highest_NQR_line_MHz": 1.05}, "Sr3": {"Vzz_1e21_V_per_m2": 0.96, "asymmetry": 0.02, "isotope": "87Sr", "quadrupole_coupling_size_MHz": 7.07, "highest_NQR_line_MHz": 1.18}, "Sr4": {"Vzz_1e21_V_per_m2": 4.92, "asymmetry": 0.79, "isotope": "87Sr", "quadrupole_coupling_size_MHz": 36.3, "highest_NQR_line_MHz": 5.72}, "Au1": {"Vzz_1e21_V_per_m2": 1.79, "asymmetry": 0.9, "Vzz_axis": "at 25° to its shortest bond (to Sr)", "isotope": "197Au", "quadrupole_coupling_size_MHz": 23.6, "highest_NQR_line_MHz": 13.3}, "Au2": {"Vzz_1e21_V_per_m2": 2.17, "asymmetry": 0.14, "Vzz_axis": "along a", "isotope": "197Au", "quadrupole_coupling_size_MHz": 28.7, "highest_NQR_line_MHz": 14.4}}}, "structure": {"cell": {"a": 22.073, "b": 4.541, "c": 15.019, "beta": 130.46}, "sites": [["Ba", "2a", 0, 0, 0], ["Sr", "4i", 0.0384, 0, 0.7385], ["Sr", "4i", 0.2908, 0, 0.9276], ["Sr", "4i", 0.331, 0, 0.6565], ["Sr", "4i", 0.3666, 0, 0.4069], ["Au", "4i", 0.1451, 0, 0.4624], ["Au", "4i", 0.337, 0, 0.1744]], "relaxed_in": "r²SCAN", "starting_structure": "a calculated one from the Alexandria database"}, "ground_state": {"method": "r²SCAN", "program": "dft", "energy_above_hull_meV_per_atom": 24, "magnetic_order": "ferromagnetic", "kind_of_order_is_decided_in_this_method": false}, "notes_on_the_results": {"notes": ["At Au1, a coarser mesh of k-points changes the gradient by 5%.", "By Löwdin's projections in the DFT code, Au1's d orbitals hold 9.69 electrons, and dxy + dx²−y² − (dxz + dyz)/2 − dz² is 0.00, with z along the axis of Vzz; Au2's d orbitals hold 9.69 electrons, and dxy + dx²−y² − (dxz + dyz)/2 − dz² is 0.00, with z along the axis of Vzz. These counts move charge from anions to cations, so they compare only between sites with like neighbours, and to about 0.03 electron. A positive imbalance makes Vzz more positive, but uneven p orbitals, which aren't counted, often outweigh it.", "The gradient at Au1 and Au2 is less sure than the known error says. Those of linear gold(I) were 11 to 38% too small, and those of square-planar gold(III) up to 1.9 mm/s off, most of all where the measured one is near zero.", "At Ba, Sr1, Sr2, Sr3 and Sr4, a coarser mesh of k-points may change the gradient by up to a quarter, or by 0.04 × 10²¹ V/m² where it is small.", "Where the asymmetry is near 1, Vzz's sign and axis say little.", "The remaining notes are on the crystal's structure and ground state.", "The magnetic order is undecided, since the lowest states are too close to rank with confidence."]}, "run_times": {"this_property": ["r²SCAN single point with electric field gradients (13 atoms, 375 k-points, spin-polarised): 8.6 min on 16 vCPUs (Intel Xeon).", "r²SCAN single point with electric field gradients on a coarser k-mesh as a check (13 atoms, 192 k-points, spin-polarised): 4.4 min on 16 vCPUs (Intel Xeon).", "r²SCAN single point, 2 runs (13 atoms, 192 k-points, spin-polarised): 4.0 to 6.2 min each on 16 vCPUs (AMD EPYC).", "Together these used 6.2 vCPU-hours."]}}